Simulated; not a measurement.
{"formula": "La4CoIn", "space_group": "C2/m", "property": "Bader charges", "method": {"name": "r²SCAN, with Bader's analysis of the density", "program": "our DFT code", "known_error": "In our tests on over 100 crystals, our DFT code's and VASP's mean charges of an element differed by 0.01 e in the median, and by about 0.3 e at most, in perchlorates, where our DFT code's match a calculation with all the electrons."}, "notes": ["Sites are numbered by element in the order of the structure's list, and are given only where an element's atoms differ by 0.05 e or more.", "A Bader charge is not an oxidation state: in a salt it's usually smaller, and in an alloy it also counts how the atoms share the space.", "Our own script averages the atoms' charges, and gives any maximum of the density on a bond between two like atoms of a non-metal or metalloid to those atoms.", "Electrons between the atoms, as in an electride, count as an atom's unless the density has a maximum there.", "The remaining notes are on the crystal's structure and ground state.", "r²SCAN puts the magnetic metals Cr, Fe and Co too low in energy beside many of their compounds, so one that has been made can seem unstable, most of all where that element is among its competing phases."], "structure": {"cell": {"a": 17.488, "b": 7.188, "c": 6.093, "beta": 109.6}, "sites": [["La", "4g", 0, 0.2441, 0], ["La", "4i", 0.3027, 0, 0.7931], ["La", "8j", 0.1187, 0.2424, 0.6117], ["Co", "4i", 0.4658, 0, 0.6473], ["In", "4i", 0.1922, 0, 0.1945]], "relaxed_in": "r²SCAN", "starting_structure": "a calculated one from the Alexandria database"}, "values": {"mean_charges_e": {"La": 0.79, "Co": -1.36, "In": -1.8}, "charges_of_unlike_sites_e": {"La1": 0.63, "La2": 0.94, "La3": 0.8}, "mean_basin_volumes_Å3": {"La": 29.0, "Co": 21.1, "In": 43.2}}, "ground_state": {"method": "r²SCAN", "program": "our DFT code", "energy_above_hull_meV_per_atom": 29, "magnetic_order": "none"}, "run_times": {"this_property": ["Our DFT code, r²SCAN single point with Bader charges (12 atoms, 243 k-points): 27 s on 16 vCPUs (AMD EPYC)."]}}